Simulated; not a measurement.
{"material": "amorphous SiO₂/largely crystalline HfO₂ with an oxide layer of 50% Ag and 50% Y, at 10.9×10¹⁴ cations/cm²", "family": "thinner and thicker dipole layers between amorphous silica and largely crystalline hafnia", "design": {"dopant": "Ag", "codopant": "Y", "share": 50, "cations": 12}, "added_cations_1e14_per_cm2": {"Ag": 5.44, "Y": 5.44}, "method": "Learned potentials made this structure. NEP89 quenched the two films, and PET-MAD relaxed them, and then, with every mass set to 25 u, melted the middle of the stack at 5000 K, held it at 3200 K for 4.5 ps, cooled it to 1400 K in 9 ps and then to 100 K, and relaxed it. r²SCAN at 500 eV (PAW, Γ point, dipole correction) then relaxed it for up to 12 steps, towards 0.12 eV/Å. Atoms tagged 0 stayed where the potentials put them, and those tagged 2 moved as one body. The undoped stacks' and crystalline oxides' values were calculated beforehand in the DFT code, with the same PAW files. A threshold shift is the vacuum step of a blank, which is the same stack with a layer of HfO₂, less this stack's. The blank's layer has as many cations as this one. What HSE06 adds to the blank is taken from a blank with eight. No cell was tested for whether bonds still join the silica to the hafnia.", "check_against_measurements": "At this dose the method failed its check. With La, Al and Y, mean shifts from the blank were 0.37 V off, where predicting no shift gives 0.29, though the three came out in the measured order. From the stack with no layer, which wasn't the check's zero, they were 0.20 V off. The measured values were interpolated or scaled from other doses, and the other elements and quantities are unchecked at this one. No measured shift was compared for Ag. Measured with Y alone, in other stacks: −0.14 V for 0.1 nm of its oxide, and −0.22 V for 0.7 nm (Zheng et al., IEEE Transactions on Electron Devices, 2022).", "limits": "There is no silicon channel, gate metal or fixed charge, and the layer was put at the interface by hand. The potentials have no explicit long-range electrostatics. PET-MAD's energies favour large dipoles more than r²SCAN's do, so it probably exaggerates differences between layers. The slab's free faces can set its gap. The melt's height is fixed by an assumed volume for each oxide, which the added thickness mostly repeats.", "note": "This is one small glass. Its step scatters from glass to glass by 0.6 to 1.2 V, depending on the layer, so only the mean of many is a prediction. A state's shares are as the DFT code divides it among the atoms, and another division would give other shares.", "zero_of_the_shifts": "The blank only adds HfO₂ to HfO₂, which should shift nothing, yet its vacuum step lies 0.41 ± 0.05 V from that of the stack with no layer, for an unknown cause. So the zero of these shifts is unsure by about that much, and those from the blank were mostly more negative than the measured ones.", "threshold_shift_of_all_cells_V": {"mean": -1.019, "standard_error": 0.088, "cells": 117, "mean_from_the_stack_with_no_layer": -0.579}, "r2SCAN": {"vacuum_step_hafnia_less_silica_eV": -0.357, "slab_gap_eV": 2.152, "highest_filled_state_shares": {"O": 0.48, "Si": 0.0, "Hf": 0.02, "Ag": 0.48, "Y": 0.02}, "lowest_empty_state_shares": {"O": 0.4, "Si": 0.02, "Hf": 0.02, "Ag": 0.54, "Y": 0.03}, "threshold_shift_V": -1.772, "largest_force_left_eV_per_angstrom": 0.249, "dopants": {"Ag": {"effective_coordination_number": 2.55, "oxygen_bond_angstrom": 2.225, "share_of_its_oxygens_on_Si": 0.42, "share_of_its_oxygens_on_Hf": 0.33}, "Y": {"effective_coordination_number": 4.63, "oxygen_bond_angstrom": 2.234, "share_of_its_oxygens_on_Si": 0.43, "share_of_its_oxygens_on_Hf": 0.48}}, "Si_O_Si_bridges": 43, "oxygens_on_one_Si": 10, "O_O_bonds": 0}, "structure_from_the_learned_potentials": {"cell_angstrom": [10.5, 10.5, 30.0], "elements": "O Si O O O O O O O O O O O Si Si Si O O Si Si O O O O Si Si O Si Si O Si O Si O O O O Si O Si Si O O O Si O O O O O Si O O O O O O O Si O Si O Si O O Si Si Si Si O O O O Hf O O O Hf O O O Hf O O Hf O O Hf Hf O O Hf O O O O Hf O O O O Hf Hf O Hf O Hf Hf O Hf O O O Hf O O Hf O O Hf O O O Hf Hf O Hf O O O O Hf Hf O O Hf O O O O O Hf O O O Ag O O Ag O Y O Y Ag O O Y O O O Ag O Y Y Ag O Y Ag", "tags": "100110001110111100110010000011100110110001111101011010011110000111001100121121222111221122211111122121222221211212221121221121112212211221112221111111111111111111111111", "positions_angstrom": [[4.636, 8.517, 13.041], [8.002, 7.991, 6.179], [7.133, 3.147, 7.55], [7.98, 6.502, 9.599], [9.076, 8.695, 10.232], [8.863, 3.274, 5.642], [6.727, 7.056, 5.792], [1.797, 2.548, 8.629], [9.185, 8.59, 12.943], [2.418, 6.827, 15.839], [1.182, 6.055, 10.678], [3.029, 1.208, 6.715], [8.835, 0.362, 11.673], [5.414, 9.75, 12.245], [0.747, 4.613, 11.292], [0.951, 7.525, 15.906], [7.755, 9.486, 5.517], [6.931, 1.698, 5.293], [3.609, 4.242, 12.019], [10.257, 9.454, 13.875], [6.109, 5.636, 7.925], [7.339, 0.576, 7.654], [10.455, 3.748, 10.183], [2.779, 5.827, 8.531], [5.842, 5.8, 6.338], [6.678, 1.872, 8.42], [9.803, 2.257, 8.098], [6.895, 0.259, 6.095], [4.372, 8.785, 9.584], [5.762, 4.661, 18.792], [0.004, 3.439, 13.785], [10.271, 7.116, 8.31], [10.006, 3.238, 6.779], [0.646, 10.242, 12.674], [4.588, 3.178, 11.267], [5.298, 10.439, 6.097], [6.206, 4.978, 10.419], [6.18, 3.434, 11.003], [10.113, 4.796, 7.225], [2.876, 5.554, 6.931], [8.895, 7.682, 8.969], [6.837, 2.317, 9.98], [6.95, 3.497, 12.403], [4.66, 9.826, 10.782], [8.462, 9.281, 11.632], [10.406, 2.213, 12.742], [8.03, 8.326, 7.764], [3.664, 5.672, 11.162], [1.516, 6.285, 6.346], [0.744, 8.643, 17.102], [10.344, 0.913, 11.84], [4.183, 9.732, 8.263], [5.345, 0.595, 13.071], [0.881, 2.665, 6.13], [4.234, 6.1, 6.207], [6.886, 9.115, 11.836], [0.853, 8.436, 14.495], [2.978, 7.977, 9.996], [2.677, 6.368, 10.059], [3.01, 3.944, 6.738], [10.464, 6.344, 6.886], [6.355, 4.455, 5.523], [4.367, 0.51, 7.301], [10.316, 4.758, 12.658], [0.434, 1.164, 10.36], [6.396, 6.201, 9.389], [2.219, 2.569, 7.049], [7.271, 3.165, 5.937], [0.355, 2.413, 9.338], [5.492, 7.576, 9.526], [9.401, 7.14, 5.88], [5.075, 1.674, 8.203], [5.498, 7.291, 19.114], [9.181, 10.106, 24.279], [5.745, 9.771, 19.08], [2.582, 1.837, 18.886], [5.681, 8.642, 22.885], [9.338, 5.607, 20.611], [2.181, 0.865, 22.699], [2.182, 3.39, 22.887], [7.432, 0.899, 24.655], [7.354, 8.532, 19.407], [4.105, 3.542, 16.695], [0.412, 7.257, 21.005], [7.43, 7.524, 23.175], [3.93, 6.15, 24.646], [3.899, 7.22, 21.096], [4.078, 3.472, 18.708], [2.182, 10.107, 24.28], [3.932, 8.958, 24.706], [9.179, 0.859, 22.696], [5.665, 0.743, 20.561], [7.409, 2.086, 21.023], [0.65, 4.634, 20.827], [3.592, 9.32, 17.522], [7.408, 7.277, 20.98], [7.346, 3.338, 19.141], [3.932, 0.9, 24.65], [2.182, 8.64, 22.888], [3.948, 10.003, 20.799], [5.682, 6.116, 22.694], [2.272, 5.811, 20.542], [3.931, 2.275, 23.18], [9.181, 3.385, 22.89], [5.681, 4.859, 24.276], [7.428, 3.709, 24.705], [3.93, 7.526, 23.177], [0.682, 3.125, 19.085], [7.43, 8.958, 24.702], [3.882, 8.567, 19.374], [5.596, 2.087, 19.015], [0.432, 3.706, 24.705], [9.372, 3.964, 19.302], [5.682, 10.108, 24.279], [9.183, 8.637, 22.887], [0.428, 6.148, 24.655], [8.926, 0.729, 20.447], [3.948, 4.693, 20.51], [9.185, 6.109, 22.694], [2.387, 0.796, 20.633], [2.176, 6.114, 22.696], [3.932, 3.709, 24.705], [0.417, 1.721, 20.723], [0.41, 8.195, 19.14], [0.431, 7.52, 23.18], [9.35, 6.748, 18.919], [5.666, 5.86, 20.53], [9.32, 9.458, 19.439], [0.432, 8.956, 24.707], [7.431, 6.15, 24.646], [7.437, 4.769, 20.681], [2.181, 4.858, 24.278], [7.43, 2.272, 23.181], [1.67, 9.803, 19.464], [0.322, 2.034, 17.441], [0.432, 2.272, 23.179], [5.681, 3.392, 22.885], [7.391, 7.956, 17.404], [3.939, 4.271, 13.606], [3.969, 2.021, 21.107], [5.684, 0.866, 22.698], [9.181, 4.857, 24.279], [0.429, 0.897, 24.651], [7.36, 10.049, 20.894], [10.258, 6.44, 15.927], [8.238, 9.338, 16.106], [9.607, 10.489, 14.912], [9.116, 3.548, 14.607], [4.903, 7.512, 16.744], [2.142, 4.443, 18.654], [8.706, 2.032, 16.422], [2.056, 3.785, 11.76], [1.967, 0.355, 17.206], [5.859, 7.257, 14.131], [1.267, 3.519, 14.689], [3.282, 0.953, 15.592], [4.952, 2.025, 14.733], [2.265, 7.207, 19.069], [7.875, 3.864, 17.228], [8.362, 1.5, 18.69], [2.474, 8.862, 12.432], [7.182, 5.976, 14.974], [8.364, 6.001, 16.885], [2.773, 4.708, 15.534], [5.692, 0.02, 16.973], [6.718, 1.438, 15.734], [8.055, 4.986, 13.367], [3.835, 9.444, 14.948]]}, "structure_after_r2SCAN": {"cell_angstrom": [10.5, 10.5, 30.0], "elements": "O Si O O O O O O O O O O O Si Si Si O O Si Si O O O O Si Si O Si Si O Si O Si O O O O Si O Si Si O O O Si O O O O O Si O O O O O O O Si O Si O Si O O Si Si Si Si O O O O Hf O O O Hf O O O Hf O O Hf O O Hf Hf O O Hf O O O O Hf O O O O Hf Hf O Hf O Hf Hf O Hf O O O Hf O O Hf O O Hf O O O Hf Hf O Hf O O O O Hf Hf O O Hf O O O O O Hf O O O Ag O O Ag O Y O Y Ag O O Y O O O Ag O Y Y Ag O Y Ag", "tags": "100110001110111100110010000011100110110001111101011010011110000111001100121121222111221122211111122121222221211212221121221121112212211221112221111111111111111111111111", "positions_angstrom": [[4.892, 8.544, 12.97], [8.002, 7.991, 6.179], [7.133, 3.147, 7.55], [7.967, 6.54, 9.633], [9.157, 8.763, 10.136], [8.863, 3.274, 5.642], [6.727, 7.056, 5.792], [1.797, 2.548, 8.629], [9.155, 8.588, 12.79], [2.821, 6.862, 15.31], [1.176, 6.078, 10.617], [3.029, 1.208, 6.715], [8.919, 0.421, 11.64], [5.476, 9.817, 12.103], [0.795, 4.61, 11.182], [1.305, 7.357, 15.551], [7.755, 9.486, 5.517], [6.931, 1.698, 5.293], [3.624, 4.231, 11.939], [10.365, 9.32, 13.643], [6.109, 5.636, 7.925], [7.339, 0.576, 7.654], [10.426, 3.753, 10.126], [2.779, 5.827, 8.531], [5.842, 5.8, 6.338], [6.678, 1.872, 8.42], [9.803, 2.257, 8.098], [6.895, 0.259, 6.095], [4.341, 8.77, 9.568], [5.99, 4.391, 18.457], [0.16, 3.444, 13.671], [10.271, 7.116, 8.31], [10.006, 3.238, 6.779], [0.756, 10.127, 12.5], [4.535, 3.196, 11.059], [5.298, 10.439, 6.097], [6.31, 4.948, 10.455], [6.137, 3.365, 10.976], [10.113, 4.796, 7.225], [2.876, 5.554, 6.931], [8.895, 7.682, 8.969], [6.866, 2.288, 9.968], [6.811, 3.348, 12.417], [4.598, 9.829, 10.73], [8.499, 9.365, 11.503], [10.566, 2.17, 12.686], [8.03, 8.326, 7.764], [3.675, 5.712, 11.143], [1.516, 6.285, 6.346], [0.991, 8.492, 16.685], [10.468, 0.869, 11.789], [4.183, 9.732, 8.263], [5.413, 0.696, 12.825], [0.881, 2.665, 6.13], [4.234, 6.1, 6.207], [6.923, 9.236, 11.553], [0.844, 8.117, 14.124], [2.942, 7.989, 9.951], [2.68, 6.391, 10.041], [3.01, 3.944, 6.738], [10.464, 6.344, 6.886], [6.355, 4.455, 5.523], [4.367, 0.51, 7.301], [10.413, 4.746, 12.558], [0.487, 1.14, 10.291], [6.389, 6.187, 9.408], [2.219, 2.569, 7.049], [7.271, 3.165, 5.937], [0.359, 2.404, 9.322], [5.454, 7.539, 9.528], [9.401, 7.14, 5.88], [5.075, 1.674, 8.203], [5.77, 7.043, 18.71], [9.443, 9.865, 23.839], [6.053, 9.505, 18.611], [2.77, 1.652, 18.487], [5.942, 8.402, 22.445], [9.59, 5.378, 20.19], [2.442, 0.625, 22.259], [2.443, 3.15, 22.447], [7.693, 0.659, 24.214], [7.669, 8.27, 19.012], [4.34, 3.407, 16.379], [0.702, 7.03, 20.574], [7.692, 7.283, 22.735], [4.191, 5.91, 24.206], [4.142, 6.996, 20.655], [4.322, 3.201, 18.356], [2.443, 9.867, 23.84], [4.194, 8.717, 24.266], [9.441, 0.619, 22.256], [5.93, 0.48, 20.127], [7.667, 1.838, 20.594], [0.931, 4.404, 20.354], [3.769, 9.216, 17.176], [7.69, 7.02, 20.56], [7.587, 3.112, 18.76], [4.193, 0.659, 24.21], [2.443, 8.4, 22.448], [4.213, 9.778, 20.305], [5.943, 5.876, 22.254], [2.509, 5.649, 20.126], [4.192, 2.034, 22.739], [9.442, 3.145, 22.45], [5.943, 4.619, 23.835], [7.69, 3.469, 24.265], [4.191, 7.286, 22.737], [0.922, 2.928, 18.658], [7.692, 8.717, 24.262], [4.154, 8.342, 18.89], [5.851, 1.818, 18.575], [0.694, 3.466, 24.265], [9.613, 3.792, 18.838], [5.944, 9.868, 23.839], [9.444, 8.396, 22.447], [0.69, 5.907, 24.215], [9.194, 0.49, 20.027], [4.123, 4.47, 20.069], [9.446, 5.869, 22.254], [2.63, 0.565, 20.206], [2.437, 5.874, 22.256], [4.193, 3.469, 24.265], [0.655, 1.508, 20.308], [0.678, 7.984, 18.713], [0.692, 7.28, 22.74], [9.643, 6.526, 18.528], [5.904, 5.613, 20.119], [9.584, 9.234, 19.014], [0.693, 8.716, 24.266], [7.692, 5.91, 24.206], [7.698, 4.534, 20.288], [2.442, 4.618, 23.838], [7.691, 2.032, 22.74], [1.856, 9.583, 19.11], [0.518, 1.891, 17.021], [0.693, 2.031, 22.739], [5.942, 3.151, 22.444], [7.803, 7.578, 17.058], [3.988, 4.189, 13.489], [4.239, 1.788, 20.649], [5.945, 0.625, 22.258], [9.443, 4.617, 23.839], [0.69, 0.657, 24.21], [7.625, 9.802, 20.464], [10.934, 6.021, 15.832], [8.499, 9.066, 15.82], [9.863, 10.346, 14.773], [9.249, 3.562, 14.445], [5.552, 7.296, 16.415], [2.353, 4.249, 18.04], [8.866, 1.809, 16.023], [2.092, 3.764, 11.589], [2.11, 0.232, 16.747], [6.31, 7.303, 13.84], [1.442, 3.487, 14.536], [3.391, 0.829, 15.211], [4.992, 2.088, 14.482], [2.522, 6.984, 18.592], [8.043, 3.648, 16.864], [8.624, 1.275, 18.282], [2.685, 8.265, 12.724], [7.681, 6.004, 14.633], [8.836, 5.638, 16.506], [2.711, 4.679, 15.714], [6.192, -0.022, 16.686], [6.874, 1.385, 15.325], [8.137, 4.848, 13.019], [4.277, 9.199, 15.025]]}, "run_times": ["melt and quench of 2 cells with the learned potential PET-MAD, 64 runs (168 atoms): 2,908 to 5,626 s each on 4 vCPUs (AMD EPYC, Intel Xeon).", "r²SCAN relaxation, 120 runs (168 atoms): 112 to 866 s each on 16 vCPUs (AMD EPYC, Intel Xeon).", "HSE06 single point, 4 runs (168 atoms): 666 to 1,757 s each on 16 vCPUs (AMD EPYC, Intel Xeon)."]}